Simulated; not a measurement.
{"material": "amorphous Sb₁₄Sn₁₀Te₇₆", "family": "infrared chalcogenide glasses", "design": {"base": "Te", "second": "Sn", "second_percent": 10, "third": "Sb", "third_percent": 14, "fourth": null, "fourth_percent": 0}, "nominal_atomic_percent": {"Sb": 14.0, "Sn": 10.0, "Te": 76.0}, "method": "One cell of this glass, which learned potentials quenched from the melt and DFT then relaxed. One cell's values scatter about the glass's. The melts were cooled under a load, which was chosen to bring six trial glasses near their measured densities. So fast a quench leaves more disorder than a real glass has, and the composition may really crystallise or unmix. VASP then calculated the cells in r²SCAN+rVV10 at one k-point, without spin. A cell counts as relaxed if no force is over 0.15 eV/Å. A learned potential proposes how the ions follow a strain or a field, and directions in which it slides are pinned. That can leave one cell's modulus a fifth too high. The moduli are Voigt's averages, an upper bound. Neighbours are counted within 0.4 Å of the sum of their covalent radii but not across four-membered rings, and their means are over the atoms. The mean bond length averages each kind of bond's median. The formation energy is from the elements' crystals and molecules, whose runs had their own cutoff and k-meshes, with no correction. The electrons' responses are plain r²SCAN's. The spectrum is of independent electrons on a finer mesh, with the empty bands raised by HSE06's shift. Tauc's line is fitted where α is 100,000 to 400,000 per cm. The index is at 1550 nm, from that spectrum alone. The index leaves out the defects' absorption, below the Tauc gap or under 0.25 eV in r²SCAN. A nearly gapless cell's index can be a fifth from the others'.", "check_against_measurements": {"summary": "Against measurements on chalcogenide films and glasses, this method's mean error, and its root-mean-square error in a change, were: density 3% low and 4% (32 cases, and 1 with no value); Young's modulus 14% low and 20% (32 cases); index 7% high and 11% (18 cases); dielectric constant κ 4% high and 24% (8 cases, and 2 with no value); Tauc gap 22% low and 29% (27 cases). Over amorphous materials of all sorts, they were 1% high and 2% for 50 bond lengths, and 1% high and 13% for 53 coordination numbers. Between like materials the Tauc gap did no better than predicting no change. There were too few cases to judge dielectric constant κ. No formation energy or thermal conductivity was compared.", "properties": {"density": {"bar": "met", "least_change_taken_as_resolved": "10%"}, "Young's modulus": {"bar": "missed, with an error in a change of 20%, against a bar of 13% and 44% for predicting no change", "least_change_taken_as_resolved": "22%"}, "refractive index": {"bar": "missed, with an error in a change of 11%, against a bar of 3.5% and 22% for predicting no change", "least_change_taken_as_resolved": "13%"}, "mean bond length": {"bar": "missed, with an error in a change of 2.7% among films, against a bar of 2% and 22% for predicting no change", "least_change_taken_as_resolved": "4%"}, "mean coordination number": {"bar": "missed, with an error in a change of 13% (15% among films), against a bar of 10% and 69% for predicting no change", "least_change_taken_as_resolved": "17%"}}, "failed": {"Tauc gap, between like materials": "an error in a change of 29%, against a bar of 9% and 24% for predicting no change"}}, "atoms_in_the_cell": {"Sb": 14, "Sn": 10, "Te": 76}, "density_g_per_cm3": 6.022, "youngs_modulus_gpa": 25.443, "mean_coordination": 2.64, "mean_bond_length_angstrom": 2.954, "formation_energy_ev_per_atom": 0.013, "bulk_modulus_gpa": 19.599, "shear_modulus_gpa": 9.91, "failures": [], "structure_from_the_learned_potential": {"cubic_cell_side_angstrom": 15.035, "positions_angstrom": {"Sb": [[13.761, 8.815, 13.958], [12.811, 0.721, 12.676], [1.59, 4.659, 3.045], [7.954, 9.307, 4.573], [1.928, 12.741, 4.323], [10.794, 12.331, 7.002], [4.629, 6.567, 5.246], [5.073, 9.335, 14.531], [1.738, 6.27, 12.792], [13.677, 14.806, 2.034], [10.632, 5.259, 9.971], [1.075, 1.249, 9.323], [11.017, 11.944, 0.359], [7.481, 7.609, 8.166]], "Sn": [[4.794, 0.535, 7.675], [10.898, 1.382, 4.791], [7.124, 5.654, 13.185], [9.799, 0.963, 0.617], [9.687, 8.226, 0.471], [4.419, 4.508, 10.182], [4.873, 1.572, 0.076], [1.824, 9.1, 10.662], [4.654, 10.568, 6.757], [8.236, 14.294, 9.921]], "Te": [[12.31, 8.935, 9.687], [10.164, 13.828, 13.484], [3.908, 5.88, 2.054], [4.578, 7.619, 7.989], [14.867, 4.76, 14.406], [7.112, 7.119, 0.732], [2.889, 10.632, 13.089], [1.557, 5.036, 9.815], [12.481, 2.077, 0.102], [12.613, 0.872, 8.83], [6.932, 3.367, 6.085], [14.639, 7.107, 9.255], [5.774, 13.015, 8.993], [7.172, 13.439, 12.774], [12.885, 14.335, 6.43], [1.652, 6.621, 5.415], [5.609, 3.557, 2.847], [9.344, 3.237, 2.678], [3.718, 1.589, 10.311], [14.418, 10.453, 11.768], [3.397, 2.303, 4.236], [10.353, 12.281, 9.809], [1.695, 10.31, 6.01], [7.186, 1.152, 3.596], [1.353, 2.544, 0.783], [7.388, 10.398, 13.072], [14.564, 2.748, 11.617], [12.959, 9.096, 5.382], [10.91, 10.404, 4.041], [8.859, 2.735, 13.296], [2.799, 0.362, 2.195], [10.596, 1.808, 11.162], [13.157, 6.428, 11.563], [5.054, 11.623, 1.435], [7.704, 2.205, 8.504], [8.532, 10.885, 1.283], [4.506, 13.184, 11.642], [6.182, 9.641, 10.605], [10.983, 3.287, 7.323], [7.908, 10.291, 7.199], [5.064, 7.409, 11.913], [1.086, 13.767, 11.013], [7.952, 6.586, 5.47], [11.519, 4.909, 1.646], [14.878, 6.54, 1.604], [7.686, 12.779, 4.552], [2.064, 14.475, 7.16], [1.24, 0.653, 13.209], [10.818, 7.213, 7.885], [14.107, 12.651, 4.013], [13.508, 2.953, 3.928], [1.044, 3.528, 7.372], [4.169, 3.697, 6.905], [8.75, 14.482, 6.541], [0.555, 1.335, 5.373], [10.743, 5.812, 14.011], [11.03, 7.463, 2.845], [13.961, 10.569, 1.254], [7.754, 4.659, 9.86], [13.339, 13.484, 10.317], [5.02, 13.28, 5.134], [6.601, 1.389, 12.391], [1.898, 8.448, 14.741], [1.717, 8.795, 3.479], [12.622, 4.884, 5.757], [2.275, 11.359, 1.777], [9.234, 7.168, 11.638], [2.191, 11.355, 8.878], [7.027, 14.846, 1.168], [14.252, 13.001, 14.875], [13.318, 10.715, 7.61], [3.413, 14.096, 14.31], [11.06, 9.779, 13.411], [5.049, 9.169, 4.069], [3.948, 4.588, 13.25], [10.988, 14.133, 2.703]]}}, "structure_relaxed_by_dft": {"cubic_cell_side_angstrom": 15.141, "positions_angstrom": {"Sb": [[13.704, 8.821, 13.853], [12.847, 0.713, 12.8], [1.463, 4.739, 3.108], [8.029, 9.529, 4.716], [2.135, 13.082, 4.351], [10.815, 12.573, 7.049], [4.544, 6.543, 5.2], [5.157, 9.443, 14.442], [2.014, 6.419, 12.984], [13.914, 14.769, 2.103], [10.754, 5.16, 9.942], [0.977, 1.224, 9.416], [11.215, 12.032, 0.285], [7.546, 7.563, 8.124]], "Sn": [[4.758, 0.574, 7.789], [11.045, 1.356, 4.761], [7.152, 5.713, 13.249], [9.874, 1.002, 0.656], [9.8, 8.206, 0.442], [4.496, 4.448, 10.294], [4.872, 1.574, 0.149], [1.831, 9.131, 10.75], [4.582, 10.546, 6.945], [8.204, 14.588, 10.399]], "Te": [[12.418, 8.934, 9.675], [10.128, 13.93, 13.623], [3.864, 5.92, 2.156], [4.602, 7.589, 8.004], [15.116, 4.785, 14.483], [7.138, 7.229, 0.64], [2.998, 10.845, 13.062], [1.617, 5.036, 10.005], [12.52, 2.067, 0.153], [12.664, 1.003, 8.834], [6.984, 3.478, 6.13], [14.747, 7.156, 9.334], [5.901, 13.257, 9.111], [7.086, 13.307, 12.93], [13.017, 14.49, 6.543], [1.608, 6.679, 5.471], [5.593, 3.578, 2.799], [9.44, 3.233, 2.691], [3.664, 1.585, 10.398], [14.494, 10.501, 11.719], [3.337, 2.34, 4.207], [10.393, 12.548, 9.84], [1.708, 10.502, 6.24], [7.164, 1.238, 3.643], [1.313, 2.655, 0.775], [7.64, 10.511, 12.601], [14.579, 2.775, 11.661], [12.901, 9.14, 5.411], [10.74, 10.352, 3.924], [8.82, 2.755, 13.448], [2.764, 0.218, 2.228], [10.645, 1.953, 11.391], [13.287, 6.463, 11.673], [5.236, 11.673, 1.4], [7.695, 2.164, 8.503], [8.804, 10.879, 1.375], [4.417, 13.218, 11.701], [6.115, 9.582, 10.43], [10.962, 3.254, 7.341], [8.039, 10.291, 7.397], [5.058, 7.451, 11.95], [0.937, 13.927, 11.188], [7.957, 6.738, 5.334], [11.686, 4.855, 1.61], [14.811, 6.545, 1.52], [7.724, 12.875, 4.593], [2.051, 14.582, 7.25], [1.25, 0.759, 13.324], [10.907, 7.181, 7.896], [14.408, 12.677, 4.031], [13.591, 3.05, 4.076], [1.093, 3.579, 7.504], [4.148, 3.692, 6.883], [8.816, 14.648, 6.472], [0.55, 1.384, 5.473], [10.821, 5.799, 14.049], [11.09, 7.335, 2.85], [14.201, 10.542, 1.106], [7.893, 4.528, 9.992], [13.326, 13.639, 10.395], [5.091, 13.267, 5.385], [6.519, 1.448, 12.607], [2.376, 8.471, 14.976], [2.024, 9.008, 3.582], [12.603, 4.996, 5.871], [2.504, 11.508, 1.905], [9.416, 7.172, 11.754], [2.252, 11.462, 8.999], [7.154, 15.008, 1.223], [14.383, 13.027, 14.969], [13.335, 10.759, 7.596], [3.307, 14.25, 14.452], [11.066, 9.856, 13.358], [4.871, 9.196, 4.052], [4.089, 4.521, 13.392], [11.126, 14.207, 2.651]]}}, "run_times": ["melt and quench on a learned NEP in LAMMPS, and an anneal on PET-MAD-S 1.6, 6 runs (100 atoms): 649 to 1,001 s each on 4 vCPUs (AMD EPYC, Intel Xeon).", "r²SCAN+rVV10 relaxation in VASP, 6 runs (100 atoms): 761 to 1,771 s each on 16 vCPUs (AMD EPYC, Intel Xeon).", "a step, with no result, 4 runs: 69 to 137 s each on 16 vCPUs (AMD EPYC, Intel Xeon).", "r²SCAN+rVV10 elastic constants in VASP, 6 runs (100 atoms): 914 to 1,877 s each on 16 vCPUs (AMD EPYC, Intel Xeon).", "HSE06 levels in VASP, 4 runs (100 atoms): 173 to 328 s each on 16 vCPUs (AMD EPYC, Intel Xeon).", "r²SCAN optical spectrum in VASP, 4 runs (100 atoms): 514 to 926 s each on 16 vCPUs (AMD EPYC, Intel Xeon)."]}